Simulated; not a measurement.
{"series": "Na on Ge's site in different crystals", "what_changes": "the host, in order of its band gap", "about": "These values are gathered from the members' own records, and the series may have further members that aren't given here. A pair of members is compared in the methods that have both. The methods disagree on it if two put it in opposite orders, each by more than any stated margin, and it's otherwise too close to tell if one is within that margin. Signs are counted likewise. A percentage is null where the mean size is within the margin. Agreement between methods doesn't show that they're right.", "quantities": [{"quantity": "the donor level, at which it stops being positive, in eV below the conduction-band bottom", "methods_and_checks": ["Each member is one guest atom in a supercell at one k-point, corrected for the cell's size, and usually by a larger cell in r²SCAN, which in narrow gaps has four. With VASP its structures were searched for in PBEsol and relaxed in r²SCAN, with rVV10 where that is named. The hybrids HSE06 and DD-RSH-CAM, in our DFT code, start mainly from those and from each other's, and r²SCAN's levels are set against HSE06's band edges, so the three aren't independent. Spin–orbit coupling is left out. Where an element has several sites, members may be on different ones. A value that isn't settled is left out, and the members' own records have further doubts. On 104 measured levels r²SCAN was 14% of the gap off on average, which passed our mark. It missed on 3d metals on a site and in Ge. On 105 measured levels HSE06 was 13% of the gap off on average, which passed our mark. It missed on 3d metals on a site, on interstitials and in Ge. On 98 measured levels DD-RSH-CAM was 16% of the gap off on average, which passed our mark. It missed on 3d metals on a site, on interstitials, in Ge, on single acceptors, on interstitial hydrogen and on 3d metals. The tests of the method as it's run here weren't blind: the calculation, and our rules for which values count, were refined after results on those cases had been seen, though nothing was fitted to them. In earlier blind tests against measurement, all three passed our mark on hydrogen and missed it on single donors, and r²SCAN passed it on 3d metals and missed it on single acceptors. A level in the gap is never negative, so the tally of signs says nothing here."], "members": [{"member": "Ge (Fd-3m)", "note": "None is counted, though there may be one, in r²SCAN. It isn't settled in HSE06 and DD-RSH-CAM."}, {"member": "GeTe (R3m)", "note": "None was found in each method."}, {"member": "GeSi3 (P-4m2)", "r²SCAN": 0.65, "HSE06": 0.71, "DD-RSH-CAM": 0.74}, {"member": "GeSi (F-43m)", "r²SCAN": 0.82, "HSE06": 0.85, "DD-RSH-CAM": 0.82}, {"member": "GeSe (Pnma)", "note": "None was found in each method."}, {"member": "Ge4Se3S (P-1)", "note": "None was found in each method."}, {"member": "Ge4SeS3 (P-1)", "note": "None was found in each method."}, {"member": "GeO2 (P4_2/mnm)", "note": "None is counted, though there may be one, in each method."}], "agreement": {"margin": 0.05, "all methods": {"on_each_member's_sign": {"agree": 2, "disagree": 0}, "on_each_pair's_order": {"agree": 1, "disagree": 0}}, "HSE06 against r²SCAN": {"on_each_member's_sign": {"agree": 2, "disagree": 0}, "on_each_pair's_order": {"agree": 1, "disagree": 0}, "mean_difference": 0.045, "mean_absolute_difference_as_percent_of_the_mean_size": 6.1, "mean_absolute_difference_in_changes_between_members_as_percent_of_their_mean_size": 17.6}, "DD-RSH-CAM against r²SCAN": {"on_each_member's_sign": {"agree": 2, "disagree": 0}, "on_each_pair's_order": {"agree": 1, "disagree": 0}, "mean_difference": 0.045, "mean_absolute_difference_as_percent_of_the_mean_size": 6.1, "mean_absolute_difference_in_changes_between_members_as_percent_of_their_mean_size": 52.9}}}, {"quantity": "the acceptor level, at which it turns negative, in eV above the valence-band top", "methods_and_checks": ["Each member is one guest atom in a supercell at one k-point, corrected for the cell's size, and usually by a larger cell in r²SCAN, which in narrow gaps has four. With VASP its structures were searched for in PBEsol and relaxed in r²SCAN, with rVV10 where that is named. The hybrids HSE06 and DD-RSH-CAM, in our DFT code, start mainly from those and from each other's, and r²SCAN's levels are set against HSE06's band edges, so the three aren't independent. Spin–orbit coupling is left out. Where an element has several sites, members may be on different ones. A value that isn't settled is left out, and the members' own records have further doubts. On 104 measured levels r²SCAN was 14% of the gap off on average, which passed our mark. It missed on 3d metals on a site and in Ge. On 105 measured levels HSE06 was 13% of the gap off on average, which passed our mark. It missed on 3d metals on a site, on interstitials and in Ge. On 98 measured levels DD-RSH-CAM was 16% of the gap off on average, which passed our mark. It missed on 3d metals on a site, on interstitials, in Ge, on single acceptors, on interstitial hydrogen and on 3d metals. The tests of the method as it's run here weren't blind: the calculation, and our rules for which values count, were refined after results on those cases had been seen, though nothing was fitted to them. In earlier blind tests against measurement, all three passed our mark on hydrogen and missed it on single donors, and r²SCAN passed it on 3d metals and missed it on single acceptors. A level in the gap is never negative, so the tally of signs says nothing here."], "members": [{"member": "Ge (Fd-3m)", "note": "None is counted, though there may be one, in r²SCAN. It isn't settled in HSE06 and DD-RSH-CAM."}, {"member": "GeTe (R3m)", "note": "A hydrogen-like model gives it in each method.", "r²SCAN+rVV10": 0.0, "HSE06": 0.0, "DD-RSH-CAM": 0.0}, {"member": "GeSi3 (P-4m2)", "r²SCAN": 0.78, "HSE06": 0.72, "DD-RSH-CAM": 0.67}, {"member": "GeSi (F-43m)", "r²SCAN": 0.58, "HSE06": 0.55, "DD-RSH-CAM": 0.46}, {"member": "GeSe (Pnma)", "note": "A hydrogen-like model gives it in each method.", "r²SCAN+rVV10": 0.04, "HSE06": 0.04, "DD-RSH-CAM": 0.04}, {"member": "Ge4Se3S (P-1)", "note": "A hydrogen-like model gives it in each method.", "r²SCAN+rVV10": 0.04, "HSE06": 0.04, "DD-RSH-CAM": 0.04}, {"member": "Ge4SeS3 (P-1)", "note": "A hydrogen-like model gives it in each method.", "r²SCAN+rVV10": 0.04, "HSE06": 0.04, "DD-RSH-CAM": 0.04}, {"member": "GeO2 (P4_2/mnm)", "note": "None is counted, though there may be one, in r²SCAN. It isn't settled in HSE06 and DD-RSH-CAM."}], "agreement": {"margin": 0.05, "all methods": {"on_each_member's_sign": {"agree": 2, "disagree": 0, "too_close_to_tell": 4}, "on_each_pair's_order": {"agree": 9, "disagree": 0, "too_close_to_tell": 6}}, "DD-RSH-CAM against HSE06": {"on_each_member's_sign": {"agree": 2, "disagree": 0, "too_close_to_tell": 4}, "on_each_pair's_order": {"agree": 9, "disagree": 0, "too_close_to_tell": 6}, "mean_difference": -0.0233, "mean_absolute_difference_as_percent_of_the_mean_size": 10.1, "mean_absolute_difference_in_changes_between_members_as_percent_of_their_mean_size": 11.7}, "r²SCAN+rVV10 against HSE06": {"on_each_member's_sign": {"agree": 0, "disagree": 0, "too_close_to_tell": 4}, "on_each_pair's_order": {"agree": 0, "disagree": 0, "too_close_to_tell": 6}, "mean_difference": 0.0, "mean_absolute_difference_as_percent_of_the_mean_size": null, "mean_absolute_difference_in_changes_between_members_as_percent_of_their_mean_size": null}, "r²SCAN against HSE06": {"on_each_member's_sign": {"agree": 2, "disagree": 0}, "on_each_pair's_order": {"agree": 1, "disagree": 0}, "mean_difference": 0.045, "mean_absolute_difference_as_percent_of_the_mean_size": 7.1, "mean_absolute_difference_in_changes_between_members_as_percent_of_their_mean_size": 17.6}}}, {"quantity": "formation energy from the elements at 0 K, with the Fermi level in mid-gap, in eV", "methods_and_checks": ["The guest comes from its element at 0 K, and any atom that it replaces returns to its own, so no compound limits their chemical potentials. The Fermi level is in the middle of HSE06's gap, and each method has its own lowest charge there. The elements have r²SCAN's structures and magnetic orders in each method, but for weak moments and moves worth under 0.05 eV, and any change that r²SCAN found in a larger supercell is added in each. Unless it's noted otherwise, the r²SCAN and rev-vdW-DF2 values are VASP's, shifted by our DFT code's difference from it on single points in r²SCAN. The HSE06 value comes from the same code and supercells as its levels, with no dispersion forces. The rev-vdW-DF2 value comes from single points in VASP on r²SCAN's structures and spins, at each charge within 0.5 eV of the lowest in r²SCAN. HSE06's and rev-vdW-DF2's formation energies haven't been checked against measurements."], "members": [{"member": "Ge (Fd-3m)", "r²SCAN": 2.7, "rev-vdW-DF2": 1.92}, {"member": "GeTe (R3m)", "r²SCAN+rVV10": -1.88, "HSE06": -1.75, "rev-vdW-DF2": -1.35}, {"member": "GeSi3 (P-4m2)", "r²SCAN": 3.88, "HSE06": 4.16, "rev-vdW-DF2": 3.49}, {"member": "GeSi (F-43m)", "note": "The charge in mid-gap is 0 in r²SCAN, 0 in HSE06, −1 in rev-vdW-DF2.", "r²SCAN": 3.97, "HSE06": 4.31, "rev-vdW-DF2": 3.36}, {"member": "GeSe (Pnma)", "r²SCAN+rVV10": -1.77, "HSE06": -1.58, "rev-vdW-DF2": -1.23}, {"member": "Ge4Se3S (P-1)", "r²SCAN+rVV10": -1.84, "HSE06": -1.67, "rev-vdW-DF2": -1.28}, {"member": "Ge4SeS3 (P-1)", "r²SCAN+rVV10": -1.95, "HSE06": -1.79, "rev-vdW-DF2": -1.37}, {"member": "GeO2 (P4_2/mnm)", "note": "The charge in mid-gap is −2 in r²SCAN, −3 in HSE06. The shift of VASP's values is 0.24 eV downwards.", "r²SCAN": 6.3, "HSE06": 6.36}], "agreement": {"margin": 0.1, "all methods": {"on_each_member's_sign": {"agree": 8, "disagree": 0}, "on_each_pair's_order": {"agree": 14, "disagree": 1, "too_close_to_tell": 4}}, "HSE06 against rev-vdW-DF2": {"on_each_member's_sign": {"agree": 6, "disagree": 0}, "on_each_pair's_order": {"agree": 10, "disagree": 1, "too_close_to_tell": 4}, "mean_difference": 0.01, "mean_absolute_difference_as_percent_of_the_mean_size": 26.3, "mean_absolute_difference_in_changes_between_members_as_percent_of_their_mean_size": 26.2}, "r²SCAN against rev-vdW-DF2": {"on_each_member's_sign": {"agree": 3, "disagree": 0}, "on_each_pair's_order": {"agree": 2, "disagree": 0, "too_close_to_tell": 1}, "mean_difference": 0.593, "mean_absolute_difference_as_percent_of_the_mean_size": 20.3, "mean_absolute_difference_in_changes_between_members_as_percent_of_their_mean_size": 24.8}, "r²SCAN+rVV10 against rev-vdW-DF2": {"on_each_member's_sign": {"agree": 4, "disagree": 0}, "on_each_pair's_order": {"agree": 2, "disagree": 0, "too_close_to_tell": 4}, "mean_difference": -0.552, "mean_absolute_difference_as_percent_of_the_mean_size": 42.3, "mean_absolute_difference_in_changes_between_members_as_percent_of_their_mean_size": null}}}]}